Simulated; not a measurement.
{"fragment": "CoCp2", "formula": "CoC10H10", "abbreviations": {"Cp": "cyclopentadienyl, C5H5"}, "face": "Co(0001)", "about": "Part of a network of reactions for the thermal atomic layer deposition of Co on itself. The slab was cut from the crystal at rev-vdW-DF2's lattice (a = 2.478, c = 4.003 Å), and is 6.0 Å thick, with its lowest 50% of atoms held. It's a magnet in rev-vdW-DF2, with up to 1.7 μB on an atom, and the learned potentials that proposed its structures take no spin. In rev-vdW-DF2's tests of this slab with Cl, CO and an adatom, a finer k-mesh than the energies' moved an energy of adsorption by up to 0.02 eV (1.2%), a wider cell (where the site was the same) by 0.01 eV (0.7%), and more held layers by 0.02 eV (0.9%), where the percentages are of those energies' mean size. r²SCAN+rVV10 makes the clean slab a stronger magnet than rev-vdW-DF2 does (1.80 μB an atom against 1.67), and can stand apart on it: counted from CH₄ and H₂, it puts a C atom 0.67 eV higher, against at most 0.13 on the pure metals without spin.", "method": "Plane-wave PAW DFT. rev-vdW-DF2 made the structures and vibrations, from starts that learned potentials proposed, and r²SCAN+rVV10, optB88-vdW and RPBE are single points on those structures. optB88-vdW is close kin to rev-vdW-DF2, so their agreement shows little, and RPBE has no dispersion, so it binds large fragments too weakly. A star marks what is adsorbed. Each fragment is alone in its cell on a clean face, where a film that grows is crowded and rough. Energies are electronic, with no zero-point energy unless they say so. The slab is Co100, with its lowest 50 atoms held, in a cell of 1.33 nm² by 25 Å, with a dipole correction. Its k-mesh is 2×2 shifted for structures and 2×2 shifted for energies, which are extrapolated from a Gaussian smearing of 0.2 eV. Each energy had a search for lower electronic states. rev-vdW-DF2's also tested for a magnet, and the other methods have spin only where it found one. Free molecules and solids were relaxed in rev-vdW-DF2 too, in cells and meshes of their own, and each method has one cutoff for them and the slab. Atoms count as bonded within 1.22 times the sum of their covalent radii plus 0.1 Å, and hollows of different stacking aren't told apart. Wavenumbers are with the slab held still, so by the reduced mass the stretch of a bond to one of its atoms is too low, by up to about half where that atom is much the lighter.", "search": "The learned potential PET-MAD relaxed 112 starts, which were made by bringing the free molecule down onto the face, so a form that lies behind a barrier isn't among them. It then tried 96 changes to the lowest. Another learned potential relaxed 144 more starts. DFT relaxed 4 of the proposed structures. Its metal stayed off the slab. ", "known_errors": ["Against 9 binding energies of H, O and small molecules on Ru, Rh and Ir, derived from measurements, the mean absolute error was 0.33 eV (29% of the mean size) in rev-vdW-DF2, 0.49 (43%) in r²SCAN+rVV10, 0.33 (29%) in optB88-vdW and 0.29 (25%) in RPBE. In rev-vdW-DF2, all of them were too strong. RPBE's error is mostly that of NH₃ and two alkanes, which it binds too weakly or not at all. In rev-vdW-DF2, 7 differences between them of over 0.2 eV (0.61 on average) were 25% off, and 100% had the right sign. So rev-vdW-DF2 missed our pass mark (0.2 eV and 25%, with differences under 50% off and 85% right in sign). Trends between faces are barely tested. No measured case had a halogen, a precursor or a large ligand, or was on Mo or a compound.", "In all 26 whole reactions that were checked against tabulated enthalpies (of metal halides, carbonyls and RuO₄), all four methods put the way from the gaseous precursor to the film too far uphill, by a mean 1.6 to 1.9 eV a molecule (47% to 57% of the mean size). Their spread doesn't show this error, and how it's shared among the steps is unknown.", "A random 75 early fragments were searched again, about three times as hard and from another seed. In rev-vdW-DF2 that found a state over 0.1 eV lower (3% of a mean formation energy) in 6 of them, by at most 0.8 eV. The larger ones among them had had about 50 to 65 starts on PET-MAD, where later ones have 112."], "first_starts_that_became_something_else_on_PET-MAD": {"Co(cyclo[CCHCHCHCH])(Cp)* + H*": 16}, "adsorption_energy_eV": {"reaction": "CoCp2(g) → CoCp2*", "unpaired_electrons_in_the_gas": 1, "rev-vdW-DF2": -1.39, "r²SCAN+rVV10": -1.31, "optB88-vdW": -1.42, "RPBE": -0.11, "range": "1.31 eV, 124% of their mean size (0.11 eV without RPBE)", "signs": "agree"}, "formation_energy_eV": {"reaction": "Co(solid) + 10 CH4(g) → CoCp2* + 15 H2(g)", "rev-vdW-DF2": 10.98, "r²SCAN+rVV10": 12.49, "optB88-vdW": 10.92, "RPBE": 13.45, "range": "2.53 eV, 21% of their mean size (1.57 eV without RPBE)", "signs": "agree"}, "desorption": {"about": "Whole, by detailed balance with an ideal gas, assuming that every collision sticks with no barrier, on 15 sites a nm². It may react sooner. The adsorbate's atoms vibrate harmonically on a rigid slab, with imaginary modes and those under 50 cm⁻¹ raised to that, which understates the entropy of what is loosely bound.", "°C": [200, 300, 400], "rev-vdW-DF2_zero_point_change_on_adsorbing_eV": 0.08, "free_energy_of_adsorption_at_10_Pa_eV": {"rev-vdW-DF2": [-0.01, 0.26, 0.53], "r²SCAN+rVV10": [0.07, 0.34, 0.61], "optB88-vdW": [-0.04, 0.23, 0.5]}, "log10_rate_constant_per_s": {"rev-vdW-DF2": [3.7, 6.0, 7.7], "r²SCAN+rVV10": [4.5, 6.7, 8.2], "optB88-vdW": [3.4, 5.8, 7.4], "range": [1.1, 0.9, 0.8]}, "unbound_at_this_structure_or_too_weakly_bound_for_a_rate_in": ["RPBE"]}, "in_rev-vdW-DF2": {"bonded": "no bond to the slab", "bonds_to_the_slab_Å": "none, and the nearest contact is 2.74 Å", "own_bonds_Å": {"Co1–C2": 2.06, "Co1–C4": 2.06, "C2–C4": 1.43, "Co1–C6": 2.06, "C4–C6": 1.43, "Co1–C8": 2.06, "C6–C8": 1.43, "Co1–C10": 2.06, "C2–C10": 1.43, "C8–C10": 1.43, "Co1–C12": 2.06, "Co1–C14": 2.07, "C12–C14": 1.44, "Co1–C16": 2.06, "C14–C16": 1.44, "Co1–C18": 2.06, "C16–C18": 1.44, "Co1–C20": 2.06, "C12–C20": 1.44, "C18–C20": 1.44}, "bader_charge_e": 0.36, "bader_charges_e": {"Co1": 0.69, "C2": -0.1, "C4": -0.1, "C6": -0.1, "C8": -0.1, "C10": -0.1, "C12": -0.12, "C14": -0.11, "C16": -0.12, "C18": -0.11, "C20": -0.12}, "work_function_eV": {"clean": 5.22, "with_it": 3.44}, "moment_of_the_cell_μB": {"clean": 165.6, "with_it": 164.91}, "largest_move_of_a_slab_atom_Å": 0.02, "wavenumbers_cm-1": "25 30 42 44 49 54 56 169 177 289 307 315 400 401 454 472 478 564 565 799 803 803 806 807 809 809 817 830 834 869 870 887 887 982 983 996 996 1034 1035 1042 1042 1085 1110 1232 1245 1321 1322 1336 1336 1382 1384 1406 1406 3123 3127 3135 3136 3137 3138 3145 3149 3149 3159", "poses_and_their_eV_above_it_on_the_structures_mesh": [["C to 1 Co (×2); C to 3 Co", -0.01], ["no bond to the slab", 0.0], ["no bond to the slab", 0.1]], "structure_Å": "Co1 0.00 0.00 4.42; C2 -0.88 0.82 6.10; H3 -1.65 1.58 6.08; C4 0.53 1.06 6.11; H5 1.02 2.03 6.10; C6 1.20 -0.21 6.08; H7 2.27 -0.36 6.06; C8 0.20 -1.23 6.06; H9 0.38 -2.30 6.01; C10 -1.08 -0.60 6.07; H11 -2.04 -1.10 6.03; C12 -0.83 0.92 2.78; H13 -1.57 1.71 2.83; C14 -1.10 -0.49 2.74; H15 -2.08 -0.95 2.77; C16 0.16 -1.18 2.75; H17 0.29 -2.26 2.78; C18 1.21 -0.20 2.77; H19 2.27 -0.41 2.81; C20 0.60 1.10 2.79; H21 1.12 2.05 2.85"}, "run_times": ["a search for a fragment's poses with the learned potential PET-MAD (121 atoms): 1,423 s on 16 vCPUs (Intel Xeon).", "relaxations with a learned potential, and not DFT (121 atoms): 18 s on one shared H100.", "rev-vdW-DF2 relaxation of a slab, 5 runs (100 to 121 atoms): 225 to 1,911 s each on 16 vCPUs (AMD EPYC, Intel Xeon).", "rev-vdW-DF2 single point on a slab, with a search for lower electronic states, 4 runs (100 to 121 atoms): 484 to 820 s each on 16 vCPUs (AMD EPYC, Intel Xeon).", "r²SCAN+rVV10 single point on a slab, with a search for lower electronic states, 2 runs (100 to 121 atoms): 580 to 836 s each on 16 vCPUs (AMD EPYC, Intel Xeon).", "optB88-vdW single point on a slab, with a search for lower electronic states, 2 runs (100 to 121 atoms): 289 to 363 s each on 16 vCPUs (AMD EPYC).", "RPBE single point on a slab, with a search for lower electronic states, 2 runs (100 to 121 atoms): 297 to 302 s each on 16 vCPUs (AMD EPYC).", "rev-vdW-DF2 force constants of an adsorbate by finite differences in the DFT code, 4 runs (121 atoms): 1,597 to 2,369 s each on 16 vCPUs (AMD EPYC)."]}